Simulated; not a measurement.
{"formula": "Sc2Ge2O7", "space_group": "C2/m", "property": "doping limits", "method": {"name": "r²SCAN supercells of the charged native defects, at one k-point, corrected for their size, and set against HSE06's band edges", "program": "VASP 6.6.1, with our DFT code for the band edges and the permittivity, and pydefect 0.10.1 for the correction", "known_error": "Where two crystals' limits differed by 0.75 eV or more, the one with the lower value had reached the higher measured carrier density in 26 of 26 p-type pairs, mostly against three oxides, and 36 of 47 n-type ones, and in wide gaps the limits can be too hopeful by 0.7 eV or more."}, "notes": ["The limits are from vacancies of Sc, Ge and O; the vacancy of a whole Ge₂O₇ ion; interstitial Sc, Ge and O; the antisites O on Sc, O on Ge, Sc on O, Ge on O, Ge on Sc and Sc on Ge. Net charges are in brackets, with any spin. With its electrons paired, each is taken at its usual charges, or, if it has none, at growing charges of both signs, up to one that is too great for it, and beyond 4 only as far as its ions' full charges lead. Unpaired electrons are tried where one of those states has a level for them. A listed state needn't be the defect's stable one anywhere in the gap, and at a high charge may include carriers that the host traps beside it. No molecular ion was calculated as an interstitial. The supercell has 66 atoms, and its images lie 9.8 Å apart. There, at one mean-value k-point, away from Γ, VASP relaxed 122 defect structures with PBEsol, and then, with r²SCAN, each defect's best at each charge that it held. A relaxation stops, often at its first step in the second functional, once it is predicted to gain under 4 meV more in the first or 8 meV in the second, and that gain is counted. One that runs out of steps may have up to 50 meV left. The size correction (after Kumagai and Oba) uses a static permittivity of 12 to 43 by axis.", "A limit is the Fermi level at which the first of these native defects costs nothing, and says nothing of whether a dopant dissolves or is shallow.", "The remaining notes are on the crystal's structure and ground state.", "The gap in r²SCAN is typically 20 to 30% too narrow, by our tests."], "caution": "Some of these results are doubtful; see the notes after them.", "values": {"host_band_gap_eV": 6.33, "p_type_limit_above_valence_band_eV": null, "n_type_limit_below_conduction_band_eV": 2.11, "growth_for_these_limits": "the best for each doping"}, "structure": {"cell": {"a": 6.569, "b": 8.696, "c": 4.921, "beta": 102.68}, "sites": [["Sc", "4g", 0, 0.3093, 0], ["Ge", "4i", 0.2369, 0, 0.4039], ["O", "2c", 0, 0, 0.5], ["O", "4i", 0.4128, 0, 0.7296], ["O", "8j", 0.2382, 0.1669, 0.2046]], "relaxed_in": "r²SCAN", "starting_structure": "a calculated one from the Open Quantum Materials Database"}, "ground_state": {"method": "r²SCAN", "program": "our DFT code", "energy_above_hull_meV_per_atom": 11, "magnetic_order": "none"}, "notes_on_the_results": {"notes": ["The perfect crystal gains by a distortion that a defect or a carrier set off in another calculation, so it is probably unstable at 0 K, and these numbers are for the undistorted form.", "Aligned by the mean electrostatic potential, HSE06's valence-band top lies 0.78 eV below r²SCAN's, and its conduction-band bottom 0.45 eV above r²SCAN's, whose gap is 5.11 eV with the supercell's settings. The chemical potentials are bounded by the crystal's competing phases, calculated in our DFT code with r²SCAN at 0 K, and by O₂ at 1000 K and 1 bar, with free energies from CODATA and the NIST-JANAF tables. Any lower form of its own formula is ignored. These energies put the crystal 3 meV per atom above its competing phases of other formulas, which is within the functional's error, so it is taken as level with them, which narrows the chemical potentials' range or fixes them.", "p-type limit: not settled, since the whole cell rearranged around one form of Sc on O (5+), which might pin first. The structures that did settle put it at 2.13 eV or more, counted from the valence-band top into the gap. With the Fermi level at that value, the O vacancy (2+) costs nothing. This is with chemical potentials, counted from the elements at 0 K, of −8.10 eV for Sc, −3.25 eV for Ge and −1.10 eV for O, in equilibrium with O₂ gas at 1000 K and 1 bar, solid GeO₂ from the Materials Project and solid Sc₂GeO₅ from the Materials Project.", "In that growth, with the Fermi level at the valence-band top, the formation energies, in the order in which the donors would pin it, are −4.25 eV for the O vacancy (2+), −2.00 eV for Ge on Sc (+), −4.66 eV for interstitial Sc (3+), −6.17 eV for interstitial Ge (4+), −7.52 eV for Sc on O (5+), −5.20 eV for Ge on O (4+), −4.75 eV for Sc on O (4+, spin 1/2), −2.76 eV for interstitial Ge (3+, spin 1/2), −2.37 eV for Sc on O (3+), −1.12 eV for Ge on O (3+, spin 1/2), −0.47 eV for interstitial Ge (2+), 0.13 eV for interstitial Sc (2+, spin 1/2), 0.18 eV for the O vacancy (+, spin 1/2), 1.49 eV for Ge on O (2+), 3.18 eV for O on Sc (3+), 2.18 eV for Sc on O (2+, spin 1/2), 4.18 eV for O on Sc (2+, spin 1/2), 4.31 eV for O on Ge (2+), 3.93 eV for interstitial Ge (+, spin 1/2), 5.55 eV for O on Sc (+), 5.57 eV for O on Ge (+, spin 1/2) and 6.73 eV for Ge on O (+, spin 1/2). For the Ge₂O₇ vacancy (6+), a lower form of interstitial Sc (3+), Sc on O (+), a lower form of Ge on O (4+), Ge on O (6+) and Ge on O (5+) there is only a rough estimate from PBEsol, by which each would pin the Fermi level later. Around the O vacancy (2+), its 2 nearest Ge (at first 1.72 Å away) move about 0.45 Å outwards.", "n-type limit: 2.11 eV, counted from the conduction-band bottom into the gap. With the Fermi level there, interstitial O (2−) costs nothing. This is with chemical potentials, counted from the elements at 0 K, of −5.65 eV for Sc, 0.00 eV for Ge and −2.73 eV for O, in equilibrium with elemental Ge, solid GeO₂ from the Materials Project and solid Sc₂GeO₅ from the Materials Project.", "In that growth, with the Fermi level at the conduction-band bottom, the formation energies, in the order in which the acceptors would pin it, are −4.21 eV for interstitial O (2−), −4.98 eV for the Sc vacancy (3−), −7.82 eV for O on Sc (5−), −1.24 eV for Sc on Ge (−), −1.07 eV for Ge on Sc (−), −3.98 eV for O on Sc (4−, spin 1/2), −2.29 eV for Ge on O (4−), −2.70 eV for Ge on O (5−, spin 1/2), −1.26 eV for O on Sc (3−), −0.59 eV for the Sc vacancy (2−, spin 1/2), 0.05 eV for Ge on O (3−, spin 1/2), 0.53 eV for Ge on O (2−), 1.21 eV for O on Ge (3−, spin 1/2), 0.49 eV for interstitial O (−, spin 1/2), 2.68 eV for O on Sc (2−, spin 1/2), 4.67 eV for O on Ge (2−), 2.46 eV for Ge on O (−, spin 1/2), 7.10 eV for O on Sc (−) and 8.27 eV for O on Ge (−, spin 1/2). For the Ge vacancy (4−), a lower form of O on Sc (4−, spin 1/2), a lower form of O on Ge (2−), O on Ge (4−), O on Ge (6−), Sc on O (−), Sc on O (3−), a lower form of Ge on O (2−), a lower form of Ge on O (4−) and a lower form of Ge on O (3−, spin 1/2) there is only a rough estimate from PBEsol, by which each would pin the Fermi level later. Interstitial O (2−) has 2 Ge at 1.84 to 1.92 Å and 1 Sc at 2.26 Å, and one O atom has moved 1.2 Å away from it.", "HSE06 often falls short in a gap this wide. DD-RSH-CAM, a hybrid whose exact exchange follows the crystal's screening in r²SCAN, puts the band edges 8.0 eV apart, by our DFT code and without spin–orbit coupling. In oxides that is often 0.5 eV or more too wide. With its edges in place of HSE06's, the same defects would give an n-type limit of 2.61 eV. In our tests on four oxides and nitrides, published n-type limits lay within about 0.2 eV of DD-RSH-CAM's, and three p-type ones between the two hybrids'.", "O on Ge (4+) and O on Ge (3+) are left out, since each doesn't hold that charge here, and takes electrons from the valence band or from distant atoms. Whether a defect holds a charge was tested only in PBEsol or r²SCAN, so a state that is left out might be held with the Fermi level between r²SCAN's band edge and HSE06's.", "The remaining notes are on the crystal's structure and ground state.", "The crystal lies 11 meV per atom above another structure of this formula, one from the Materials Project in space group Fd-3m."]}, "run_times": {"this_property": ["Our DFT code, r²SCAN single point (11 atoms, 80 k-points): 5 s on 4 vCPUs (AMD EPYC).", "Our DFT code, HSE06 single point with band energies (11 atoms, 48 k-points, bands at 2 k-points): 27 s on 16 vCPUs (AMD EPYC).", "Our DFT code, r²SCAN single point with band energies (11 atoms, 144 k-points, bands at 4 k-points): 7 s on 4 vCPUs (AMD EPYC).", "Our DFT code, r²SCAN DFPT Γ-point phonons, permittivity and Born charges with their ground state (11 atoms, 80 k-points, further k-points of its own for the field's response): 20 s on 16 vCPUs (AMD EPYC).", "pydefect, finite-size charge corrections, 164 runs: 2 to 4 s each on 4 vCPUs, summing to 6.6 min.", "Our DFT code, r²SCAN DFPT permittivity and Born charges with their ground state (11 atoms, 80 k-points, further k-points of its own for the field's response): 8 s on 16 vCPUs (AMD EPYC).", "Our DFT code, RPA@r²SCAN dielectric matrix at one q-point with its ground state (11 atoms, 5 k-points, 1,231 empty bands, 150 eV screening cutoff): 15 s on 16 vCPUs (AMD EPYC).", "Our DFT code, DD-RSH-CAM single point (11 atoms, 48 k-points): 25 s on 16 vCPUs (AMD EPYC).", "Our DFT code, DD-RSH-CAM's screened stand-in single point with band energies (11 atoms, 48 k-points, bands at 2 k-points): 40 s on 16 vCPUs (AMD EPYC).", "Its runs, timed or not, include those on the perfect crystal, and any on an element, but not those behind its hull of competing phases."]}}